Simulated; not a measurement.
{"material": "amorphous SiO₂/largely crystalline HfO₂ with an oxide layer of 75% C and 25% Ag", "family": "dipole layers between amorphous silica and largely crystalline hafnia", "design": {"dopant": "C", "codopant": "Ag", "share": 25}, "added_cations_1e14_per_cm2": {"Ag": 1.81, "C": 5.44}, "method": "Learned potentials made this structure. NEP89 quenched the two films, and PET-MAD relaxed them, and then, with every mass set to 25 u, melted the middle of the stack at 5000 K, held it at 3200 K for 4.5 ps, cooled it to 1400 K in 9 ps and then to 100 K, and relaxed it. r²SCAN at 500 eV (PAW, Γ point, dipole correction) then relaxed it for up to 12 steps, towards 0.12 eV/Å. Atoms tagged 0 stayed where the potentials put them, and those tagged 2 moved as one body. The undoped stacks' and crystalline oxides' values were calculated beforehand in the DFT code, with the same PAW files. A threshold shift is the vacuum step of a blank, which is the same stack with a layer of HfO₂, less this stack's. In trials with C alone, no chain of bonds joined the silica to the hafnia in 12 of 16 cells. The shift of such a cell is that of two separate faces with the oxide between them, and not of a bonded gate stack. About half of the carbon was free CO₂.", "check_against_measurements": "This method missed its check: for six elements, differences between mean shifts were 0.32 V off, where 0.25 was allowed and predicting no change gives 0.44. That supports a large change's direction, and not its size. The other quantities are unchecked. No measured shift was compared for Ag. No measured shift was compared for C.", "limits": "There is no silicon channel, gate metal or fixed charge, and the layer was put at the interface by hand. The potentials have no explicit long-range electrostatics. PET-MAD's energies favour large dipoles more than r²SCAN's do, so it probably exaggerates differences between layers. The slab's free faces can set its gap. The melt's height is fixed by an assumed volume for each oxide, which the added thickness mostly repeats.", "note": "This is one small glass. Its step scatters from glass to glass by 0.6 to 1.2 V, depending on the layer, so only the mean of many is a prediction. A state's shares are as the DFT code divides it among the atoms, and another division would give other shares.", "zero_of_the_shifts": "The blank only adds HfO₂ to HfO₂, which should shift nothing, yet its vacuum step lies 0.26 ± 0.05 V from that of the stack with no layer, for an unknown cause. So the zero of these shifts is unsure by about that much, and those from the blank were mostly more negative than the measured ones.", "threshold_shift_of_all_cells_V": {"mean": -0.97, "standard_error": 0.121, "cells": 117, "mean_from_the_stack_with_no_layer": -0.696}, "r2SCAN": {"vacuum_step_hafnia_less_silica_eV": 1.605, "slab_gap_eV": 2.034, "highest_filled_state_shares": {"O": 0.59, "Si": 0.0, "Hf": 0.03, "C": 0.02, "Ag": 0.36}, "lowest_empty_state_shares": {"O": 0.57, "Si": 0.12, "Hf": 0.01, "C": 0.05, "Ag": 0.25}, "threshold_shift_V": -3.098, "largest_force_left_eV_per_angstrom": 0.95, "dopants": {"Ag": {"effective_coordination_number": 2.03, "oxygen_bond_angstrom": 2.174, "share_of_its_oxygens_on_Si": 0.0, "share_of_its_oxygens_on_Hf": 1.0}, "C": {"effective_coordination_number": 2.0, "oxygen_bond_angstrom": 1.165, "share_of_its_oxygens_on_Si": 0.0, "share_of_its_oxygens_on_Hf": 0.17}}, "Si_O_Si_bridges": 48, "oxygens_on_one_Si": 0, "O_O_bonds": 0}, "HSE06_on_that_structure": {"vacuum_step_hafnia_less_silica_eV": 1.68, "slab_gap_eV": 2.958}, "structure_from_the_learned_potentials": {"cell_angstrom": [10.5, 10.5, 30.0], "elements": "O Si Si O O Si Si O O Si O O Si O O O O O Si O O O O O O O O O Si O O Si O O O Si Si O O O Si O O O Si O O Si O O Si Si Si O Si O O O O Si O O Si Si Si O Si Si O O O O Hf Hf O Hf Hf O O O Hf Hf O O O O O O O O O O Hf O O O Hf Hf Hf O O O O O O Hf O Hf O O O O O O O O O Hf Hf Hf O O O Hf O O O Hf O O Hf Hf Hf O O Hf O O Hf O O Hf O Hf O O O O C O O O O Ag O O C C C C O Ag C O O", "tags": "100010111110100100110000101010101110111100001000010111000110101000100110121112112212122212122221121221112221121211222221211111121211212222111122111111111111111111111", "positions_angstrom": [[10.301, 0.086, 10.036], [2.773, 7.508, 6.135], [5.548, 6.995, 6.939], [3.584, 1.217, 7.88], [2.556, 1.405, 10.246], [3.217, 6.475, 8.646], [10.355, 5.032, 10.652], [2.857, 2.88, 12.356], [4.389, 10.096, 10.022], [4.609, 9.811, 11.624], [8.234, 2.538, 9.259], [2.497, 7.604, 7.735], [2.438, 1.374, 11.865], [8.548, 8.969, 5.977], [0.393, 4.509, 6.714], [10.316, 9.001, 12.204], [6.854, 7.806, 7.451], [10.115, 5.268, 9.077], [3.928, 1.054, 9.426], [4.429, 8.222, 11.997], [9.142, 8.653, 8.548], [6.147, 5.694, 6.178], [2.276, 0.732, 5.748], [8.913, 0.657, 7.514], [1.352, 4.478, 10.972], [10.33, 0.14, 5.37], [0.909, 0.959, 12.315], [8.212, 4.478, 7.421], [10.216, 0.02, 11.661], [4.796, 1.503, 5.598], [9.178, 4.045, 11.198], [2.027, 4.667, 6.668], [3.078, 6.824, 10.185], [8.756, 0.41, 12.202], [5.125, 2.082, 9.83], [0.05, 9.358, 8.968], [5.297, 3.689, 9.594], [3.49, 0.238, 12.408], [6.096, 10.294, 12.079], [1.911, 7.644, 12.304], [6.69, 4.342, 6.878], [7.545, 0.778, 5.254], [4.416, 7.71, 5.983], [2.776, 3.269, 6.258], [7.334, 0.633, 11.448], [5.593, 3.934, 8.021], [2.401, 5.958, 5.7], [9.656, 5.201, 7.529], [9.346, 6.672, 6.918], [7.204, 2.237, 11.667], [8.824, 0.057, 5.982], [2.884, 4.277, 11.492], [0.558, 7.8, 11.436], [0.832, 8.272, 9.902], [1.202, 10.078, 6.075], [2.55, 5.073, 8.156], [4.798, 6.534, 8.3], [10.197, 6.439, 11.442], [3.925, 4.244, 10.241], [6.364, 1.635, 6.011], [6.594, 4.314, 10.36], [6.475, 1.238, 7.593], [7.848, 3.316, 10.64], [3.366, 1.736, 6.365], [7.773, 1.135, 8.577], [0.888, 9.844, 7.666], [3.302, 7.065, 11.752], [8.456, 7.984, 7.243], [6.737, 3.186, 5.766], [3.443, 5.554, 12.384], [7.434, 0.204, 9.871], [1.851, 8.677, 5.482], [4.59, 3.141, 20.597], [4.584, 2.151, 24.32], [1.082, 4.548, 19.125], [8.096, 3.108, 20.578], [1.074, 8.409, 20.6], [2.833, 1.003, 24.744], [7.542, 0.395, 15.029], [9.848, 0.108, 17.224], [2.83, 10.069, 23.217], [6.336, 10.067, 23.215], [6.334, 7.279, 20.869], [4.583, 3.404, 22.738], [2.969, 0.512, 16.907], [6.336, 8.694, 24.685], [9.834, 8.694, 24.696], [8.094, 8.656, 22.734], [2.845, 2.028, 20.91], [2.831, 6.256, 24.746], [6.331, 2.018, 20.88], [4.584, 0.68, 22.929], [9.831, 4.814, 23.221], [8.083, 5.932, 22.926], [6.334, 1.002, 24.743], [2.856, 9.792, 21.107], [8.099, 8.403, 20.584], [4.583, 7.402, 24.317], [2.85, 5.78, 19.417], [1.075, 8.656, 22.734], [8.086, 3.406, 22.737], [9.855, 7.242, 20.848], [6.315, 9.801, 21.088], [6.322, 4.561, 21.07], [1.082, 0.683, 22.928], [2.83, 4.815, 23.224], [4.582, 5.929, 22.931], [1.076, 3.117, 20.569], [6.287, 0.34, 16.973], [6.335, 3.444, 24.691], [9.836, 2.038, 20.753], [8.085, 0.683, 22.925], [4.582, 1.742, 19.045], [1.025, 7.025, 18.897], [1.082, 3.405, 22.741], [2.829, 8.695, 24.685], [6.333, 6.254, 24.744], [8.085, 2.15, 24.319], [6.333, 4.816, 23.22], [4.577, 8.392, 20.582], [4.584, 8.654, 22.734], [1.246, 9.757, 19.146], [2.795, 7.256, 20.801], [6.328, 0.545, 19.459], [4.579, 9.77, 19.137], [9.849, 9.787, 20.976], [9.832, 4.553, 21.071], [8.085, 7.402, 24.316], [5.448, 7.933, 15.201], [9.829, 3.442, 24.695], [9.807, 0.552, 19.202], [2.855, 0.569, 19.492], [1.08, 7.403, 24.318], [2.842, 4.57, 21.057], [9.83, 6.25, 24.746], [9.833, 10.064, 23.219], [9.833, 0.999, 24.746], [1.081, 5.93, 22.93], [6.33, 5.821, 19.47], [7.993, 9.746, 19.135], [3.135, 7.81, 15.33], [9.812, 5.781, 19.452], [2.833, 3.445, 24.696], [1.082, 2.149, 24.323], [1.156, 1.733, 19.032], [7.066, 3.312, 16.15], [1.594, 4.374, 15.231], [6.382, 5.359, 16.991], [6.948, 0.364, 16.016], [4.576, 4.518, 19.131], [8.03, 1.72, 19.022], [4.59, 6.965, 19.041], [9.736, 5.576, 16.867], [10.434, 0.56, 15.291], [8.087, 6.964, 19.047], [8.078, 4.505, 19.127], [3.507, 1.379, 16.349], [4.293, 7.87, 15.275], [6.726, 4.32, 16.59], [9.405, 6.192, 15.934], [4.019, 2.232, 15.766], [0.127, 8.587, 17.459], [2.268, 4.82, 16.055], [2.956, 5.271, 16.876], [9.07, 6.75, 14.982]]}, "structure_after_r2SCAN": {"cell_angstrom": [10.5, 10.5, 30.0], "elements": "O Si Si O O Si Si O O Si O O Si O O O O O Si O O O O O O O O O Si O O Si O O O Si Si O O O Si O O O Si O O Si O O Si Si Si O Si O O O O Si O O Si Si Si O Si Si O O O O Hf Hf O Hf Hf O O O Hf Hf O O O O O O O O O O Hf O O O Hf Hf Hf O O O O O O Hf O Hf O O O O O O O O O Hf Hf Hf O O O Hf O O O Hf O O Hf Hf Hf O O Hf O O Hf O O Hf O Hf O O O O C O O O O Ag O O C C C C O Ag C O O", "tags": "100010111110100100110000101010101110111100001000010111000110101000100110121112112212122212122221121221112221121211222221211111121211212222111122111111111111111111111", "positions_angstrom": [[10.327, 0.093, 10.014], [2.773, 7.508, 6.135], [5.548, 6.995, 6.939], [3.584, 1.217, 7.88], [2.55, 1.422, 10.231], [3.217, 6.475, 8.646], [10.348, 5.025, 10.656], [2.857, 2.876, 12.344], [4.349, 10.074, 9.988], [4.588, 9.788, 11.592], [8.234, 2.535, 9.253], [2.497, 7.604, 7.735], [2.438, 1.375, 11.852], [8.548, 8.969, 5.977], [0.393, 4.509, 6.714], [10.316, 9.007, 12.165], [6.854, 7.806, 7.451], [10.115, 5.268, 9.077], [3.917, 1.046, 9.426], [4.418, 8.207, 11.962], [9.142, 8.653, 8.548], [6.147, 5.694, 6.178], [2.276, 0.732, 5.748], [8.913, 0.657, 7.514], [1.346, 4.471, 10.96], [10.33, 0.14, 5.37], [0.907, 0.98, 12.282], [8.212, 4.478, 7.421], [10.221, 0.027, 11.647], [4.796, 1.503, 5.598], [9.176, 4.031, 11.189], [2.027, 4.667, 6.668], [3.069, 6.802, 10.181], [8.761, 0.428, 12.125], [5.119, 2.069, 9.823], [0.05, 9.358, 8.968], [5.294, 3.675, 9.597], [3.48, 0.227, 12.371], [6.074, 10.272, 12.005], [1.902, 7.625, 12.287], [6.69, 4.342, 6.878], [7.545, 0.778, 5.254], [4.416, 7.71, 5.983], [2.776, 3.269, 6.258], [7.32, 0.618, 11.427], [5.593, 3.934, 8.021], [2.401, 5.958, 5.7], [9.656, 5.201, 7.529], [9.346, 6.672, 6.918], [7.172, 2.221, 11.64], [8.824, 0.057, 5.982], [2.877, 4.268, 11.486], [0.551, 7.796, 11.426], [0.829, 8.255, 9.882], [1.202, 10.078, 6.075], [2.55, 5.073, 8.156], [4.798, 6.534, 8.3], [10.188, 6.434, 11.434], [3.921, 4.232, 10.231], [6.364, 1.635, 6.011], [6.596, 4.303, 10.348], [6.475, 1.238, 7.593], [7.842, 3.303, 10.644], [3.366, 1.736, 6.365], [7.773, 1.135, 8.577], [0.888, 9.844, 7.666], [3.299, 7.049, 11.753], [8.456, 7.984, 7.243], [6.737, 3.186, 5.766], [3.433, 5.539, 12.371], [7.427, 0.192, 9.842], [1.851, 8.677, 5.482], [4.057, 3.142, 19.656], [4.054, 2.119, 23.376], [0.549, 4.536, 18.151], [7.564, 3.105, 19.634], [0.544, 8.396, 19.672], [2.303, 0.97, 23.8], [7.314, 0.24, 14.413], [9.337, 0.054, 16.336], [2.301, 10.036, 22.273], [5.806, 10.034, 22.271], [5.794, 7.253, 19.915], [4.054, 3.372, 21.794], [2.646, 0.973, 15.867], [5.806, 8.662, 23.741], [9.304, 8.661, 23.752], [7.565, 8.624, 21.79], [2.314, 2.011, 19.971], [2.302, 6.223, 23.801], [5.796, 2.004, 19.952], [4.054, 0.647, 21.985], [9.301, 4.781, 22.277], [7.553, 5.899, 21.981], [5.805, 0.97, 23.799], [2.339, 9.77, 20.16], [7.556, 8.378, 19.644], [4.053, 7.369, 23.373], [2.311, 5.786, 18.501], [0.546, 8.623, 21.79], [7.556, 3.374, 21.792], [9.321, 7.226, 19.903], [5.778, 9.766, 20.138], [5.798, 4.539, 20.098], [0.553, 0.65, 21.984], [2.3, 4.782, 22.279], [4.052, 5.896, 21.986], [0.547, 3.111, 19.622], [5.805, 0.442, 16.152], [5.805, 3.411, 23.747], [9.316, 2.023, 19.814], [7.556, 0.65, 21.981], [4.056, 1.756, 18.099], [0.496, 7.014, 17.965], [0.553, 3.372, 21.797], [2.3, 8.662, 23.741], [5.804, 6.221, 23.8], [7.556, 2.117, 23.375], [5.804, 4.783, 22.276], [4.046, 8.386, 19.639], [4.055, 8.622, 21.79], [0.732, 9.75, 18.217], [2.266, 7.242, 19.87], [5.799, 0.542, 18.547], [4.045, 9.77, 18.177], [9.32, 9.763, 20.033], [9.302, 4.532, 20.11], [7.555, 7.369, 23.372], [4.909, 8.217, 15.409], [9.299, 3.409, 23.751], [9.263, 0.536, 18.315], [2.325, 0.566, 18.573], [0.55, 7.37, 23.374], [2.297, 4.544, 20.104], [9.3, 6.218, 23.802], [9.304, 10.031, 22.275], [9.304, 0.966, 23.802], [0.551, 5.898, 21.986], [5.789, 5.81, 18.495], [7.461, 9.74, 18.202], [2.613, 8.4, 15.715], [9.278, 5.774, 18.514], [2.304, 3.412, 23.752], [0.553, 2.116, 23.379], [0.635, 1.735, 18.071], [7.018, 3.312, 15.334], [0.902, 3.895, 14.815], [5.91, 5.236, 16.033], [6.612, 0.343, 15.315], [4.02, 4.52, 18.176], [7.501, 1.718, 18.097], [4.047, 6.978, 18.077], [9.115, 5.814, 15.866], [10.593, 1.009, 14.995], [7.549, 6.961, 18.094], [7.565, 4.492, 18.154], [3.356, 1.896, 15.714], [3.769, 8.308, 15.618], [6.475, 4.257, 15.724], [8.617, 6.62, 15.158], [3.983, 2.812, 15.39], [-0.321, 8.548, 16.504], [1.546, 4.653, 15.426], [2.233, 5.426, 15.979], [8.1, 7.3, 14.368]]}, "run_times": ["melt and quench of 2 cells with the learned potential PET-MAD, 64 runs (165 atoms): 2,186 to 5,695 s each on 4 vCPUs (AMD EPYC, Intel Xeon).", "r²SCAN relaxation, 126 runs (165 atoms): 220 to 1,682 s each on 16 vCPUs (AMD EPYC, Intel Xeon).", "HSE06 single point, 4 runs (165 atoms): 579 to 944 s each on 16 vCPUs (AMD EPYC, Intel Xeon)."]}